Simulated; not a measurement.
{"formula": "C12H10O2PbS2", "space_group": "P2_1/c", "property": "band gap", "method": {"name": "HSE06, without phonons or spin–orbit coupling, but for the values that name the coupling", "program": "dft", "known_error": "In our tests on 56 compounds of Tl, Pb or Bi, HSE06 without spin–orbit coupling missed the measured gap by 0.5 eV on average, and was usually too wide."}, "notes": ["The change that spin–orbit coupling makes to the gap is from HSE06 made self-consistent with it.", "In our tests on 16 gaps under 4 eV, HSE06 with the coupling was 0.2 eV narrower than measured on average, and it can be 1 eV narrower in an ionic crystal.", "Coordinates of k are in the reciprocal axes of the conventional cell."], "caution": "The crystal's structure or ground state is in some doubt; see the notes after the results.", "values": {"band_gap_eV": 1.88, "gap_type": "indirect", "valence_top_at": "zone-boundary point k = (0.5, 0.5, 0)", "conduction_bottom_at": "Γ", "least_direct_gap_eV": 2.13, "least_direct_gap_at": "zone-boundary point k = (0.5, 0, 0)", "band_gap_with_spin_orbit_eV": 1.59, "least_direct_gap_with_spin_orbit_eV": 1.85}, "structure": {"cell": {"a": 14.987, "b": 5.11, "c": 7.554, "beta": 97.71}, "sites": [["Pb", "2a", 0, 0, 0], ["H", "4e", 0.1932, 0.1408, 0.7084], ["H", "4e", 0.2325, 0.6422, 0.5048], ["H", "4e", 0.3529, 0.1419, 0.6652], ["H", "4e", 0.3927, 0.6445, 0.4637], ["H", "4e", 0.491, 0.335, 0.7531], ["C", "4e", 0.2007, -0.0009, 0.3576], ["C", "4e", 0.2364, 0.2985, 0.7645], ["C", "4e", 0.2581, 0.7008, 0.9295], ["C", "4e", 0.3267, 0.2975, 0.741], ["C", "4e", 0.3485, 0.7001, 0.9072], ["C", "4e", 0.3828, 0.0013, 0.3126], ["O", "4e", 0.4719, -0.0083, 0.2892], ["S", "4e", 0.0853, 0.502, 0.8846]], "relaxed_in": "r²SCAN+rVV10", "starting_structure": "a measured one from the Crystallography Open Database"}, "ground_state": {"method": "r²SCAN+rVV10", "program": "dft", "energy_above_hull_meV_per_atom": 184, "band_gap_eV": 1.37, "band_gap_with_spin_orbit_eV": 1.11, "magnetic_order": "none"}, "notes_on_the_results": {"notes": ["The remaining notes are on the crystal's structure and ground state.", "The crystal's relaxation moved far from the starting structure."]}, "run_times": {"this_property": ["HSE06 single point with band energies (54 atoms, 32 k-points, bands at 4 k-points): 46 s on 32 vCPUs (AMD EPYC).", "HSE06 single point with band energies (54 atoms, 8 k-points, bands at 3 k-points): 45 s on 16 vCPUs (AMD EPYC).", "HSE06+SOC single point with band energies (54 atoms, 8 k-points, bands at 3 k-points): 3.0 min on 32 vCPUs (AMD EPYC).", "Together these used 2.2 vCPU-hours."]}}